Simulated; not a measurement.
{"formula": "Dy2B4C", "space_group": "Immm", "property": "optical response and colour of a metal", "method": {"name": "r²SCAN", "program": "our DFT code", "known_error": "In our tests on 21 metals, its reflectance near 633 nm missed the measured one by 4 percentage points in the median, but by 19 to 28 in copper, TiN and AuAl₂, and in an earlier test by 38 in VN."}, "notes": ["The spectrum is that of independent particles, without local fields or spin–orbit coupling. The free electrons' damping isn't calculated, but taken as 0.1 eV. The transitions between bands are smeared by 0.1 eV, and their lifetimes, which would smooth peaks and dips, are left out.", "A reflectance is a flat surface's at normal incidence, and the colour is that of its mirror reflection in daylight. They and ε are means over polarisations. The film is free-standing and has that mean ε, and the sunlight is AM1.5G. The sphere is far smaller than the wavelength, and a value for a range is a mean over photon energy.", "The 4f electrons of Dy are held in the core, so every transition from or to them is missing.", "The lowest plasmon is taken as the first energy at which ε₁ rises through zero with an ε₂ under 2, or under 5 if that zero is sharp. The strongest peak of energy loss can lie far higher. Over 8 eV ε₁ often grazes zero, so the plasmon can be many eV wide, and another zero could have counted. Its energy hasn't been tested against measurement.", "The remaining notes are on the crystal's structure and ground state.", "Dy is calculated as trivalent, with its 4f electrons held in the core, so their moment and levels are left out. Its PAW file is pslibrary's, regenerated with an added f projector that was set by agreement with VASP."], "structure": {"cell": {"a": 3.274, "b": 6.57, "c": 7.534}, "sites": [["Dy", "4i", 0, 0, 0.234], ["B", "4g", 0, 0.3656, 0], ["B", "4h", 0, 0.2734, 0.5], ["C", "2b", 0, 0.5, 0.5]], "relaxed_in": "r²SCAN", "starting_structure": "a calculated one from the Materials Project"}, "values": {"unscreened_plasma_energy_of_free_electrons_eV": 4.45, "least_unscreened_plasma_energy_over_polarisations_eV": 3.73, "polarisation_of_plasmon_and_onset": "along a", "lowest_plasmon_eV": 18.58, "interband_onset_eV": null, "reflectance_percent": {"450 nm": 39, "550 nm": 38, "633 nm": 50, "650 nm": 52}, "permittivity_at_633_nm": {"ε1": -2.0, "ε2": 12}, "interband_ε2": {"0.5 eV": 18, "0.75 eV": 19, "1 eV": 22, "1.25 eV": 20, "1.5 eV": 17, "2 eV": 11, "3 eV": 8.6, "5 eV": 6.4}, "plasmonic_quality_−ε1/ε2_at_633_nm": 0.17, "colour_CIELAB": {"L*": 70, "a*": 9, "b*": 3, "C*": 9}, "sunlight_absorbed_by_an_opaque_piece_percent": 49, "daylight_through_a_10_nm_film_percent": 42, "width_of_hyperbolic_range_eV": 0.0, "absorption_of_a_small_sphere_in_water_um2_per_um3": {"400 to 700 nm": 21, "700 to 1350 nm": 7.4}, "mean_interband_ε2_from_800_to_2500_nm": 19}, "ground_state": {"method": "r²SCAN", "program": "our DFT code", "energy_above_hull_meV_per_atom": 0, "magnetic_order_without_4f_moments": "none"}, "notes_on_the_results": {"notes": ["The free electrons' plasma energy is 4.45 eV (4.9 along a, 3.7 along b and 4.6 along c). The plasmon is given for light polarised along a, where the crystal conducts best. That polarisation's ε₁ first rises through zero at 2.24 eV, but with an ε₂ of 8.0 that is too damped to count as a plasmon. The lowest zero that is sharp, or has little loss, is the plasmon at 18.58 eV.", "Up to 8 eV, the mean ε₂ of the transitions between bands has a local peak of 22 at 1.0 eV. For light polarised along a, the ε₂ of the transitions between bands is already over 1 at 0.3 eV, the lowest energy that is looked at, so no onset is given. A clear window, in which it stays under 1 just above the plasmon, is looked for only where the plasmon lies under 5 eV.", "At 633 nm, by axis, ε is −3.5 + 9.1i along a, 0.85 + 15i along b and −3.5 + 13i along c. Depending on the polarisation, it reflects 50% along a, 48% along b and 53% along c, a contrast of 4 points by the unrounded values.", "The absorption of a small sphere of it in water has no strong, clear peak between 0.5 and 5 eV, but rises to 60 μm² per μm³ by 5 eV. The sphere's plasmon needs ε₁ near −3.5 and a small ε₂.", "From 0.82 eV to 2.24 eV, ε₁ is negative for one polarisation and positive for another, and that is the widest of several such stretches. But to count as hyperbolic it has to be larger in size than ε₂ in both, and no such range is 0.05 eV wide. Within that stretch it comes nearest at 1.72 eV, where ε is −6.9 + 12i along a, 3.4 + 16i along b and 0.80 + 17i along c."]}, "run_times": {"this_property": ["Our DFT code, r²SCAN single point with independent-particle optics (7 atoms, 864 k-points, 37 empty bands): 7.7 min on 4 vCPUs (AMD EPYC)."]}}